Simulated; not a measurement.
{"formula": "Sr2AuIn3", "space_group": "Cm", "property": "relaxed structure and formation energy", "method": {"name": "r²SCAN", "program": "dft", "known_error": "On alloys and other crystals with few anions or none in our tests, it missed measured formation enthalpies by 0.05 eV per atom and volumes by 1.5% on average. Its competing phases and elements may have used any of our builds. Put on one zero, their energies agreed within 0.13 meV per atom in nine of ten, but about one magnetic run in fifty ended in another state."}, "notes": ["A learned potential took the relaxation's first steps, and DFT finished it. No distortion of lower symmetry was looked for, except any that an order of spins or orbitals brings, so the crystal may be unstable against one.", "The values with spin–orbit coupling rest on a further run, with no atom moved. All the others leave it out.", "The hull is built from a list of measured and predicted phases of these elements, in the same method. Most of those were relaxed by a learned potential and then loosely by DFT, which in a few left the potential's cell as it was.", "In our tests the cohesive energies of 22 transition metals missed by 0.4 eV per atom on average, and a compound carries its elements' errors in proportion.", "The states at the Fermi level are averaged over about 0.1 eV.", "A label such as Sr1 counts that element's sites, in the structure's order.", "The formation energy is relative to fcc Sr (ferromagnetic in r²SCAN, unlike the real metal; the moments lower that metal by about 8 meV per Sr atom), fcc Au and tetragonal In.", "Our list of phases has no other structure of this formula, so none was compared."], "values": {"formation_energy_eV_per_atom": -0.663, "energy_above_hull_meV_per_atom": 20, "cohesive_energy_eV_per_atom": 3.03, "band_gap_eV": 0.0, "states_at_fermi_level_per_eV_per_atom": 0.49, "unenhanced_sommerfeld_coefficient_mJ_per_K2_per_mol_of_atoms": 1.14, "density_g_per_cm3": 7.05, "volume_Å3_per_atom": 28.15, "magnetic_order": "none", "formation_energy_with_spin_orbit_eV_per_atom": -0.672, "band_gap_with_spin_orbit_eV": 0.0, "states_at_fermi_level_with_spin_orbit_per_eV_per_atom": 0.48, "dimensions_of_bonding": 3, "is_polar": true, "nearest_neighbours_Å": {"Au–In": 2.82, "In–In": 2.93, "Sr–In": 3.36, "Sr–Au": 3.39}, "neighbours": {"Sr1": "9 In at 3.36 to 3.66 Å, 3 Au (2 at 3.54 and 1 at 3.74 Å) and 4 Sr (1 at 4.00, 1 at 4.13 and 2 at 4.28 Å)", "Sr2": "3 Au (1 at 3.39 and 2 at 3.44 Å), 9 In at 3.41 to 3.82 Å and 4 Sr (1 at 4.00, 1 at 4.13 and 2 at 4.28 Å)", "Au": "4 In (2 at 2.82, 1 at 2.87 and 1 at 3.09 Å) and 6 Sr at 3.39 to 3.74 Å", "In1": "3 In (2 at 2.93 and 1 at 3.06 Å), 1 Au at 3.09 Å and 6 Sr (2 at 3.41, 2 at 3.60 and 2 at 3.66 Å)", "In2": "1 Au at 2.87 Å, 3 In (2 at 2.93 and 1 at 3.09 Å) and 6 Sr at 3.36 to 3.82 Å", "In3": "2 Au at 2.82 Å, 2 In at 3.06 and 3.09 Å and 6 Sr at 3.48 to 3.65 Å"}, "lowest_mixture_of_other_formulas": [{"formula": "SrIn2", "space_group": "P6_3/mmc", "share_of_atoms": 0.5, "formation_energy_eV_per_atom": -0.621, "structure_is_from": "the Materials Project"}, {"formula": "SrAuIn", "space_group": "Pnma", "share_of_atoms": 0.5, "formation_energy_eV_per_atom": -0.745, "structure_is_from": "the Materials Project"}], "energy_above_that_mixture_meV_per_atom": 20}, "structure": {"cell": {"a": 11.614, "b": 4.899, "c": 7.961, "beta": 131.78}, "sites": [["Sr", "2a", 0, 0, 0], ["Sr", "2a", 0.0947, 0, 0.6008], ["Au", "2a", 0.382, 0, 0.5912], ["In", "2a", 0.3854, 0, 0.206], ["In", "2a", 0.7, 0, 1.0036], ["In", "2a", 0.7213, 0, 0.4123]], "relaxed_in": "r²SCAN", "before_relaxation": {"source": "a calculated one from the Alexandria database", "space_group": "Cm", "cell": {"a": 11.663, "b": 4.962, "c": 7.966, "beta": 131.57}, "sites": [["Sr", "2a", 0, 0, 0], ["Sr", "2a", 0.0933, 0, 0.5981], ["Au", "2a", 0.3802, 0, 0.5897], ["In", "2a", 0.3847, 0, 0.2035], ["In", "2a", 0.6985, 0, 0.9994], ["In", "2a", 0.7206, 0, 0.4122]]}}, "notes_on_the_results": {"notes": ["The relaxed crystal is itself among the listed phases, one from Alexandria.", "No moments survive from a start with parallel spins."]}, "run_times": {"relaxation_and_ground_state": ["The learned potential PET-MAD, first guess at the structure, which DFT may not use (6 atoms): 11 s on 4 vCPUs (Intel Xeon).", "r²SCAN single point, 4 runs (6 atoms): from 12 s (180 k-points, light settings) to 37 s (560 k-points) on 4 vCPUs (AMD EPYC), summing to 92 s.", "r²SCAN relaxation (6 atoms, 256 k-points, 5 steps): 15 s on 16 vCPUs (AMD EPYC).", "r²SCAN single point with band energies (6 atoms, 288 k-points, bands at 368 k-points): 22 s on 16 vCPUs (AMD EPYC).", "r²SCAN single point with density of states (6 atoms, 135 k-points, 1,080-point k-mesh for the density of states): 13 s on 16 vCPUs (AMD EPYC).", "r²SCAN+SOC single point with density of states (6 atoms, 135 k-points, 1,080-point k-mesh for the density of states): 39 s on 16 vCPUs (AMD EPYC).", "Together these used 31 vCPU-minutes."]}}